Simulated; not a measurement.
{"formula": "ErPtSb", "space_group": "F-43m", "property": "Seebeck coefficient against doping and temperature", "of": {"carriers": "electrons"}, "method": {"name": "Boltzmann equation at a constant relaxation time, on HSE06's bands without spin–orbit coupling, as our own script fitted them to its levels and r²SCAN's", "program": "Our DFT code and BoltzTraP2 26.3.1", "known_error": "In our tests on five undoped semimetals at 300 K, it had the wrong sign in two, and missed the measured coefficients by 8 to 79 μV/K, while it gave another, Fe₂VAl, a false gap of about 1 eV. In later tests with our DFT code on ScAs and WSi₂, whose bands overlap by over 1 eV, it had the right signs, and missed their small coefficients by up to 7 μV/K. In our tests on 16 doped crystals with gaps under 1 eV in r²SCAN, it missed 66 measured coefficients by 20 μV/K in the median, and nine in ten by under 70. Those tests were with spin–orbit coupling."}, "notes": ["BoltzTraP2 interpolated the bands from 146 k-points that symmetry leaves distinct, and misses further points near the edges by about 3 meV.", "In an intermetallic compound of a transition metal, HSE06 can make the gap far too wide.", "Each mass is that of one parabolic band with as many electrons and the same conductivity or Seebeck coefficient. Those are of the electrons alone, and count the undoped crystal's own among them.", "While one sign of carrier conducts, the coefficient depends on how the relaxation time changes with energy, and not on its length. The second set of values has scattering in proportion to the density of states, which in doped crystals missed measurements by more, nearly always falling short, and sometimes had the wrong sign.", "Doping only moves the Fermi level in the static crystal's bands, which is crude at 10²¹ per cm³. Phonon drag and polarons are left out, and whether the crystal can be so doped or so heated isn't calculated.", "The remaining notes are on the crystal's structure and ground state.", "Er is calculated as trivalent, with its 4f electrons held in the core, so their moment and levels are left out. Its PAW file is pslibrary's, regenerated with an added f projector that was set by agreement with VASP.", "The ground state's band edges weren't searched for again with spin–orbit coupling, so its gap with that may be too wide. The ground state's two gaps alone don't show whether spin–orbit coupling has inverted the bands.", "With spin–orbit coupling a gap in r²SCAN is usually too narrow, unless the bands are inverted, so it needn't be nearer the real one than the gap without.", "The ground state's values with spin–orbit coupling are our DFT code's without it, plus the changes that VASP finds in r²SCAN, since our DFT code can't add it with our PAW files that hold 4f electrons in the core."], "caution": "Some of these results are doubtful; see the notes after them.", "values": {"net_doping_per_cm3": [1e+18, 1e+19, 1e+20, 1e+21], "seebeck_coefficient_microvolt_per_K": {"300 K": [-214, -142, -159, -61], "600 K": [-525, -360, -247, -113], "900 K": [-184, -473, -313, -152]}, "seebeck_coefficient_with_scattering_by_density_of_states_microvolt_per_K": {"300 K": [-130, -11, 85, -40], "600 K": [-308, -129, 8, -36], "900 K": [-280, -231, -64, -32]}, "conductivity_over_relaxation_time_1e18_per_ohm_m_s": {"300 K": [0.23, 1.3, 6.2, 49], "600 K": [0.085, 0.76, 5.8, 50], "900 K": [0.13, 0.6, 5.4, 49]}, "undoped_seebeck_coefficient_microvolt_per_K": {"600 K": 136, "900 K": 148}, "undoped_seebeck_coefficient_with_scattering_by_density_of_states_microvolt_per_K": {"600 K": -445, "900 K": -143}, "undoped_conductivity_over_relaxation_time_1e18_per_ohm_m_s": {"600 K": 0.0059, "900 K": 0.13}, "undoped_carriers_of_each_sign_per_cm3": {"600 K": 2.9e+16, "900 K": 7.8e+17}, "fermi_level_above_the_conduction_band_bottom_eV": {"300 K": [0.02, 0.11, 0.19, 0.34], "600 K": [-0.11, 0.01, 0.14, 0.33], "900 K": [-0.27, -0.12, 0.07, 0.31]}, "conductivity_mass_in_electron_masses": {"300 K": [0.12, 0.21, 0.45, 0.57], "600 K": [0.33, 0.37, 0.49, 0.57], "900 K": [0.47, 0.48, 0.52, 0.57]}, "seebeck_mass_in_electron_masses": {"300 K": [0.11, 0.26, 1.4, 2.1], "600 K": [0.65, 0.82, 1.5, 2.1], "900 K": [1.4, 1.5, 1.7, 2.1]}, "highest_power_factor_over_relaxation_time_1e10_W_per_m_K2_s": {"300 K": 22, "600 K": 64, "900 K": 110}, "doping_at_that_power_factor_per_cm3": {"300 K": 4e+20, "600 K": 9e+20, "900 K": 1e+21}, "seebeck_coefficient_at_that_power_factor_microvolt_per_K": {"300 K": -108, "600 K": -122, "900 K": -152}, "gap_of_these_bands_eV": 0.67}, "structure": {"cell": {"a": 6.53}, "sites": [["Er", "4a", 0, 0, 0], ["Pt", "4c", 0.25, 0.25, 0.25], ["Sb", "4b", 0.5, 0.5, 0.5]], "relaxed_in": "r²SCAN", "starting_structure": "a calculated one from the Materials Project"}, "ground_state": {"method": "r²SCAN", "program": "our DFT code", "energy_above_hull_meV_per_atom": 0, "magnetic_order_without_4f_moments": "none"}, "notes_on_the_results": {"notes": ["The bands are r²SCAN's, corrected by a fit to HSE06's own levels at 58 k-points. Near the edges the fit misses a point that is left out of it by about 2 meV, on average.", "The bands have a gap of 0.67 eV, against a gap of 0.34 eV in r²SCAN. The 4f electrons of Er are held in the core. That leaves out their moments, which would scatter the carriers, and their levels, which may lie in the gap and trap them.", "Within 0.3 eV of their bottom, the conduction bands have minima at Γ (one valley) and at X (3 valleys, 0.19 eV higher). Valleys with a barrier of under 15 meV between them count as one.", "These bands leave out spin–orbit coupling, which our DFT code can't give with the PAW files that we made to hold 4f in the core. It would change the coefficient wherever it splits or moves a band's edge. In VASP's r²SCAN, the bands have a gap of 0.11 eV with it, and a gap of 0.32 eV without.", "The undoped crystal's own electrons and holes change the coefficient by 10 μV/K or more up to 10¹⁹ per cm³ at 900 K, and the second set's often at heavier doping and lower temperature too. Those values hang on the gap, and on giving electrons and holes the same relaxation time.", "The undoped values hang on the gap, and the coefficient above all on the assumption that electrons and holes have the same relaxation time. At 600 and 900 K the two sets disagree even in its sign, so the bands alone don't settle it. At 600 K they hold only for a perfect crystal, since a real one's defects can outnumber so few carriers. At 300 K the gap is too wide for the sums to give them.", "The highest power factor is sought among the dopings of 10¹⁷ to 10²¹ per cm³ that give the coefficient the carriers' own sign, and leave the Fermi level within 0.5 eV of the gap. At 900 K it is still rising at one of those limits.", "The remaining notes are on the crystal's structure and ground state.", "Without spin–orbit coupling, a narrow gap in r²SCAN of a compound of Sb, Te, Hg or Tl can be too wide as well as too narrow."]}, "run_times": {"this_property": ["Our DFT code, r²SCAN single point with band energies, 7 runs (3 atoms, 7×7×7 k-mesh): from 5 s (bands at 29 k-points) to 6 s (bands at 13 k-points) on 4 vCPUs (AMD EPYC), summing to 37 s.", "Gaussian-process model of a hybrid's correction to the bands, 3 runs: 1 s each on 4 vCPUs (AMD EPYC), summing to 3 s.", "Our DFT code, HSE06 single point with band energies, 2 runs (3 atoms, 5×5×5 k-mesh, light settings): 59 s (bands at 20 k-points) and 92 s (bands at 28 k-points) on 16 vCPUs (AMD EPYC).", "BoltzTraP2, band interpolation and Boltzmann transport (3 atoms, 4 bands, 146 irreducible k-points): 10 s on 4 vCPUs (AMD EPYC).", "BoltzTraP2, band interpolation and search for valleys (3 atoms, 4 bands, 146 irreducible k-points): 12 s on 4 vCPUs (AMD EPYC).", "Together these used 44 vCPU-minutes."]}}